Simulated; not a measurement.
{"formula": "MgBr2·9H2O", "space_group": "C2/c", "property": "refractive index and optical absorption", "method": {"name": "r²SCAN+rVV10 by independent particles, moved to HSE06's gap, without excitons, local fields, phonons or spin–orbit coupling", "program": "dft", "known_error": "In our tests on three crystals of molecules or rare-gas atoms the refractive index was 6 to 9% too high, partly because their relaxed cells are denser than the measured ones."}, "notes": ["The onsets rest on HSE06's gap, which is too narrow in such crystals, and leave out excitons, which lower a real edge and so take back much of that error, or reverse it. In our two tests, that gap lay 0.3 and 0.4 eV above the measured edge of absorption.", "The remaining notes are on the crystal's structure and ground state.", "In a crystal of molecules, the gap in r²SCAN+rVV10 was typically 35 to 45% narrower than by G₀W₀ in our tests."], "caution": "Some of these results are doubtful; see the notes after them.", "values": {"refractive_index_at_long_wavelengths": 1.54, "electronic_permittivity": 2.38, "refractive_index_at_589_nm": 1.56, "refractive_index_at_589_nm_by_polarisation": {"along b": 1.54, "nearly perpendicular to the bc plane": 1.55, "at 5° from c": 1.58}, "birefringence_at_long_wavelengths": 0.033, "birefringence_at_589_nm": 0.034, "abbe_number": 50, "onset_of_direct_absorption_at_1_per_μm_eV": 5.94, "onset_above_band_gap_eV": 0.11, "onset_of_direct_absorption_at_10_per_μm_eV": 6.66, "direct_absorption_at_589_nm_per_μm": 0, "efficiency_of_an_ideal_solar_cell_0.5_μm_thick_by_direct_absorption_percent": 0.0}, "structure": {"cell": {"a": 11.505, "b": 6.307, "c": 16.055, "beta": 91.34}, "sites": [["Mg", "4a", 0, 0, 0], ["O", "4e", 0, 0.1542, 0.25], ["O", "8f", -0.011, 0.2948, 0.0507], ["O", "8f", 0.0083, 0.1278, 0.6214], ["O", "8f", 0.1755, 0.0259, 0.0033], ["O", "8f", 0.1661, 0.463, 0.6128], ["H", "8f", 0.0151, 0.0234, 0.667], ["H", "8f", 0.0529, 0.2262, 0.8616], ["H", "8f", 0.0649, 0.2493, 0.2634], ["H", "8f", 0.0757, 0.3468, 0.4172], ["H", "8f", 0.0566, 0.3767, 0.0712], ["H", "8f", 0.1273, 0.3248, 0.6154], ["H", "8f", 0.1891, 0.5072, 0.1705], ["H", "8f", 0.22, 0.0369, 0.0556], ["H", "8f", 0.2316, 0.0003, 0.959], ["Br", "8f", 0.1862, 0.4683, 0.8182]], "relaxed_in": "r²SCAN+rVV10", "starting_structure": "a calculated one from the Materials Project"}, "ground_state": {"method": "r²SCAN+rVV10", "program": "dft", "energy_above_hull_meV_per_atom": 0, "magnetic_order": "none"}, "notes_on_the_results": {"notes": ["Every transition is moved up by 0.85 eV, which makes the least direct gap 5.85 eV, as in HSE06. The band gap in HSE06 is 5.83 eV, and without phonons nothing is absorbed between the two.", "The transition across r²SCAN+rVV10's least direct gap, at Γ, is allowed: its Kane energy 2|p|²/m is 1.47 eV, as a mean over polarisations. That is summed over the 2 transitions within about 0.03 eV of the lowest. Another strong transition lies only 0.12 eV higher, and isn't counted.", "Some polarisation reaches 1 per μm at 5.88 eV, and at 6.16 eV all of them do, a spread of 0.28 eV. The first polarisation lies along b and the last at 23° from c, 90° apart.", "Up to 13 eV, the mean ε₂, smoothed by 0.1 eV, has a peak of 3.0 at 9.4 eV.", "Spin–orbit coupling, which is left out, narrows the band gap by 0.07 eV, and may move the onsets by as much."]}, "run_times": {"this_property": ["HSE06 single point with band energies (60 atoms, 9 k-points, bands at 5 k-points): 33 s on 16 vCPUs (AMD EPYC).", "r²SCAN+rVV10 single point with independent-particle optics (60 atoms, 30 k-points, 239 bands, k·p interpolation between the k-points): 42 s on 16 vCPUs (AMD EPYC).", "r²SCAN+rVV10 single point with independent-particle optics (60 atoms, 30 k-points, 1 k-point for the optics, 97 empty bands): 30 s on 16 vCPUs (AMD EPYC).", "Together these used 28 vCPU-minutes."]}}